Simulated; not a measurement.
{"series": "A free film of a compound in the phase monoclinic (P2₁/c) with (100) faces, 2 layers of cations thick, at its crystal's own lattice, bare", "what_changes": "the compound", "about": "These values are gathered from the members' own records, and the series may have further members that aren't given here. A pair of members is compared in the methods that have both. The methods disagree on it if two put it in opposite orders, each by more than any stated margin, and it's otherwise too close to tell if one is within that margin. Signs are counted likewise. A percentage is null where the mean size is within the margin. Agreement between methods doesn't show that they're right.", "quantities": [{"quantity": "the mean surface energy of its two faces, in J/m²", "methods_and_checks": ["Single points, in VASP unless another code is named, on r²SCAN+rVV10 structures that the learned potential PET-MAD searched, at 0 K with static nuclei. One-shot HSE06 is HSE06's energy and levels on r²SCAN+rVV10's orbitals, without self-consistency. r²SCAN+rVV10's bare surface energies, as means over Wulff shapes, against 17 measured on oxides, nearly all by calorimetry on powders: 28% off on average (our mark is 25%), and 7 are too large in size; the changes between them are 79% off (mark 50%), and 37 of 49 go the right way. This missed our marks. The measurements disagree too: monoclinic ZrO2 has 3.45 J/m² by its heat of solution (Radha et al., 2009), and 1.93 by that of adsorbing water (Drazin and Castro, 2015). r²SCAN+rVV10's shifts of the outer atoms, against 18 from diffraction on TiO2, Al2O3, MgO and ZnO: 64% off on average (our mark is 40%), and 12 are too large in size; 16 of 18 have the right sign. This missed our marks. A search with twice the effort, from another seed, found a lower form, by over 0.02 J/m², in 0 of 40 bare films that keep their phase. The largest gain was 0.00 J/m², or 0% of their mean surface energy. The records give the forms so found, but a film with no such start may have missed as much."], "members": [{"member": "HfO2", "note": "A film that we count as having left this phase is 0.31 J/m² lower in r²SCAN+rVV10. Any faces with which it leaves its phase are passed over, so its faces needn't be those that it has at other thicknesses.", "r²SCAN+rVV10": 2.047, "r²SCAN": 1.827, "PBEsol": 1.68, "LDA": 1.896, "one-shot HSE06": 1.684, "HSE06": 1.68}, {"member": "ZrO2", "note": "A film that we count as having left this phase is 0.22 J/m² lower in r²SCAN+rVV10. Any faces with which it leaves its phase are passed over, so its faces needn't be those that it has at other thicknesses.", "r²SCAN+rVV10": 1.808, "r²SCAN": 1.604, "PBEsol": 1.471, "LDA": 1.69, "one-shot HSE06": 1.49, "HSE06": 1.489}, {"member": "Hf0.5Zr0.5O2", "note": "A film that we count as having left this phase is 0.26 J/m² lower in r²SCAN+rVV10. Any faces with which it leaves its phase are passed over, so its faces needn't be those that it has at other thicknesses.", "r²SCAN+rVV10": 1.916, "r²SCAN": 1.705, "PBEsol": 1.568, "LDA": 1.786, "one-shot HSE06": 1.579, "HSE06": 1.576}], "agreement": {"margin": 0.02, "all methods": {"on_each_member's_sign": {"agree": 3, "disagree": 0}, "on_each_pair's_order": {"agree": 3, "disagree": 0}}, "r²SCAN against r²SCAN+rVV10": {"on_each_member's_sign": {"agree": 3, "disagree": 0}, "on_each_pair's_order": {"agree": 3, "disagree": 0}, "mean_difference": -0.212, "mean_absolute_difference_as_percent_of_the_mean_size": 11.0, "mean_absolute_difference_in_changes_between_members_as_percent_of_their_mean_size": 6.7}, "PBEsol against r²SCAN+rVV10": {"on_each_member's_sign": {"agree": 3, "disagree": 0}, "on_each_pair's_order": {"agree": 3, "disagree": 0}, "mean_difference": -0.351, "mean_absolute_difference_as_percent_of_the_mean_size": 18.2, "mean_absolute_difference_in_changes_between_members_as_percent_of_their_mean_size": 12.6}, "LDA against r²SCAN+rVV10": {"on_each_member's_sign": {"agree": 3, "disagree": 0}, "on_each_pair's_order": {"agree": 3, "disagree": 0}, "mean_difference": -0.133, "mean_absolute_difference_as_percent_of_the_mean_size": 6.9, "mean_absolute_difference_in_changes_between_members_as_percent_of_their_mean_size": 13.8}, "one-shot HSE06 against r²SCAN+rVV10": {"on_each_member's_sign": {"agree": 3, "disagree": 0}, "on_each_pair's_order": {"agree": 3, "disagree": 0}, "mean_difference": -0.339, "mean_absolute_difference_as_percent_of_the_mean_size": 17.6, "mean_absolute_difference_in_changes_between_members_as_percent_of_their_mean_size": 18.8}, "HSE06 against r²SCAN+rVV10": {"on_each_member's_sign": {"agree": 3, "disagree": 0}, "on_each_pair's_order": {"agree": 3, "disagree": 0}, "mean_difference": -0.342, "mean_absolute_difference_as_percent_of_the_mean_size": 17.8, "mean_absolute_difference_in_changes_between_members_as_percent_of_their_mean_size": 20.1}}}, {"quantity": "the film's energy over the compound's usual crystal, in meV per cation", "methods_and_checks": ["Single points, in VASP unless another code is named, on r²SCAN+rVV10 structures that the learned potential PET-MAD searched, at 0 K with static nuclei. One-shot HSE06 is HSE06's energy and levels on r²SCAN+rVV10's orbitals, without self-consistency. r²SCAN+rVV10's bare surface energies, as means over Wulff shapes, against 17 measured on oxides, nearly all by calorimetry on powders: 28% off on average (our mark is 25%), and 7 are too large in size; the changes between them are 79% off (mark 50%), and 37 of 49 go the right way. This missed our marks. The measurements disagree too: monoclinic ZrO2 has 3.45 J/m² by its heat of solution (Radha et al., 2009), and 1.93 by that of adsorbing water (Drazin and Castro, 2015). r²SCAN+rVV10's shifts of the outer atoms, against 18 from diffraction on TiO2, Al2O3, MgO and ZnO: 64% off on average (our mark is 40%), and 12 are too large in size; 16 of 18 have the right sign. This missed our marks. A search with twice the effort, from another seed, found a lower form, by over 0.02 J/m², in 0 of 40 bare films that keep their phase. The largest gain was 0.00 J/m², or 0% of their mean surface energy. The records give the forms so found, but a film with no such start may have missed as much."], "members": [{"member": "HfO2", "note": "A film that we count as having left this phase is 0.31 J/m² lower in r²SCAN+rVV10. Any faces with which it leaves its phase are passed over, so its faces needn't be those that it has at other thicknesses.", "r²SCAN+rVV10": 1737.6, "r²SCAN": 1551.3, "PBEsol": 1426.4, "LDA": 1609.8, "one-shot HSE06": 1429.7, "HSE06": 1426.4}, {"member": "ZrO2", "note": "A film that we count as having left this phase is 0.22 J/m² lower in r²SCAN+rVV10. Any faces with which it leaves its phase are passed over, so its faces needn't be those that it has at other thicknesses.", "r²SCAN+rVV10": 1562.3, "r²SCAN": 1386.6, "PBEsol": 1271.3, "LDA": 1460.4, "one-shot HSE06": 1288.0, "HSE06": 1286.5}, {"member": "Hf0.5Zr0.5O2", "note": "A film that we count as having left this phase is 0.26 J/m² lower in r²SCAN+rVV10. Any faces with which it leaves its phase are passed over, so its faces needn't be those that it has at other thicknesses.", "r²SCAN+rVV10": 1641.1, "r²SCAN": 1460.0, "PBEsol": 1342.5, "LDA": 1529.3, "one-shot HSE06": 1352.2, "HSE06": 1349.8}], "agreement": {"margin": 3.0, "all methods": {"on_each_member's_sign": {"agree": 3, "disagree": 0}, "on_each_pair's_order": {"agree": 3, "disagree": 0}}, "r²SCAN against r²SCAN+rVV10": {"on_each_member's_sign": {"agree": 3, "disagree": 0}, "on_each_pair's_order": {"agree": 3, "disagree": 0}, "mean_difference": -181.0, "mean_absolute_difference_as_percent_of_the_mean_size": 11.0, "mean_absolute_difference_in_changes_between_members_as_percent_of_their_mean_size": 6.0}, "PBEsol against r²SCAN+rVV10": {"on_each_member's_sign": {"agree": 3, "disagree": 0}, "on_each_pair's_order": {"agree": 3, "disagree": 0}, "mean_difference": -300.0, "mean_absolute_difference_as_percent_of_the_mean_size": 18.2, "mean_absolute_difference_in_changes_between_members_as_percent_of_their_mean_size": 11.5}, "LDA against r²SCAN+rVV10": {"on_each_member's_sign": {"agree": 3, "disagree": 0}, "on_each_pair's_order": {"agree": 3, "disagree": 0}, "mean_difference": -114.0, "mean_absolute_difference_as_percent_of_the_mean_size": 6.9, "mean_absolute_difference_in_changes_between_members_as_percent_of_their_mean_size": 14.8}, "one-shot HSE06 against r²SCAN+rVV10": {"on_each_member's_sign": {"agree": 3, "disagree": 0}, "on_each_pair's_order": {"agree": 3, "disagree": 0}, "mean_difference": -290.0, "mean_absolute_difference_as_percent_of_the_mean_size": 17.6, "mean_absolute_difference_in_changes_between_members_as_percent_of_their_mean_size": 19.2}, "HSE06 against r²SCAN+rVV10": {"on_each_member's_sign": {"agree": 3, "disagree": 0}, "on_each_pair's_order": {"agree": 3, "disagree": 0}, "mean_difference": -293.0, "mean_absolute_difference_as_percent_of_the_mean_size": 17.8, "mean_absolute_difference_in_changes_between_members_as_percent_of_their_mean_size": 20.2}}}, {"quantity": "the film's gap, in eV", "methods_and_checks": ["Single points, in VASP unless another code is named, on r²SCAN+rVV10 structures that the learned potential PET-MAD searched, at 0 K with static nuclei. One-shot HSE06 is HSE06's energy and levels on r²SCAN+rVV10's orbitals, without self-consistency. The crystals' ionisation energies in HSE06, one-shot or self-consistent, against 9 from photoemission on oxides and GaN: 7% off on average (our mark is 10%), and 3 are too large in size; the changes between them are 71% off (mark 50%), and 24 of 27 go the right way. This missed our marks. A search with twice the effort, from another seed, found a lower form, by over 0.02 J/m², in 0 of 40 bare films that keep their phase. The largest gain was 0.00 J/m², or 0% of their mean surface energy. The records give the forms so found, but a film with no such start may have missed as much. One-shot gaps are wider than self-consistent ones by 10% in TiO2, 32% in CeO2, and within 5% of them in our other compounds that had both."], "members": [{"member": "HfO2", "note": "A film that we count as having left this phase is 0.31 J/m² lower in r²SCAN+rVV10. Any faces with which it leaves its phase are passed over, so its faces needn't be those that it has at other thicknesses.", "r²SCAN+rVV10": 4.16, "one-shot HSE06": 5.31, "HSE06": 5.21}, {"member": "ZrO2", "note": "A film that we count as having left this phase is 0.22 J/m² lower in r²SCAN+rVV10. Any faces with which it leaves its phase are passed over, so its faces needn't be those that it has at other thicknesses.", "r²SCAN+rVV10": 3.94, "one-shot HSE06": 5.06, "HSE06": 4.96}, {"member": "Hf0.5Zr0.5O2", "note": "A film that we count as having left this phase is 0.26 J/m² lower in r²SCAN+rVV10. Any faces with which it leaves its phase are passed over, so its faces needn't be those that it has at other thicknesses.", "r²SCAN+rVV10": 4.03, "one-shot HSE06": 5.16, "HSE06": 5.06}], "agreement": {"margin": 0.05, "all methods": {"on_each_member's_sign": {"agree": 3, "disagree": 0}, "on_each_pair's_order": {"agree": 3, "disagree": 0}}, "one-shot HSE06 against r²SCAN+rVV10": {"on_each_member's_sign": {"agree": 3, "disagree": 0}, "on_each_pair's_order": {"agree": 3, "disagree": 0}, "mean_difference": 1.13, "mean_absolute_difference_as_percent_of_the_mean_size": 28.0, "mean_absolute_difference_in_changes_between_members_as_percent_of_their_mean_size": 13.6}, "HSE06 against r²SCAN+rVV10": {"on_each_member's_sign": {"agree": 3, "disagree": 0}, "on_each_pair's_order": {"agree": 3, "disagree": 0}, "mean_difference": 1.03, "mean_absolute_difference_as_percent_of_the_mean_size": 25.6, "mean_absolute_difference_in_changes_between_members_as_percent_of_their_mean_size": 13.6}}}, {"quantity": "the crystal's ionisation energy through the film's faces, as their mean, in eV", "methods_and_checks": ["Single points, in VASP unless another code is named, on r²SCAN+rVV10 structures that the learned potential PET-MAD searched, at 0 K with static nuclei. One-shot HSE06 is HSE06's energy and levels on r²SCAN+rVV10's orbitals, without self-consistency. The crystals' ionisation energies in HSE06, one-shot or self-consistent, against 9 from photoemission on oxides and GaN: 7% off on average (our mark is 10%), and 3 are too large in size; the changes between them are 71% off (mark 50%), and 24 of 27 go the right way. This missed our marks. A search with twice the effort, from another seed, found a lower form, by over 0.02 J/m², in 0 of 40 bare films that keep their phase. The largest gain was 0.00 J/m², or 0% of their mean surface energy. The records give the forms so found, but a film with no such start may have missed as much. One-shot gaps are wider than self-consistent ones by 10% in TiO2, 32% in CeO2, and within 5% of them in our other compounds that had both."], "members": [{"member": "HfO2", "note": "A film that we count as having left this phase is 0.31 J/m² lower in r²SCAN+rVV10. Any faces with which it leaves its phase are passed over, so its faces needn't be those that it has at other thicknesses.", "r²SCAN+rVV10": 7.69, "one-shot HSE06": 8.43, "HSE06": 8.45}, {"member": "ZrO2", "note": "A film that we count as having left this phase is 0.22 J/m² lower in r²SCAN+rVV10. Any faces with which it leaves its phase are passed over, so its faces needn't be those that it has at other thicknesses.", "r²SCAN+rVV10": 7.48, "one-shot HSE06": 8.23, "HSE06": 8.25}, {"member": "Hf0.5Zr0.5O2", "note": "A film that we count as having left this phase is 0.26 J/m² lower in r²SCAN+rVV10. Any faces with which it leaves its phase are passed over, so its faces needn't be those that it has at other thicknesses.", "r²SCAN+rVV10": 7.57, "one-shot HSE06": 8.31, "HSE06": 8.33}], "agreement": {"margin": 0.05, "all methods": {"on_each_member's_sign": {"agree": 3, "disagree": 0}, "on_each_pair's_order": {"agree": 3, "disagree": 0}}, "one-shot HSE06 against r²SCAN+rVV10": {"on_each_member's_sign": {"agree": 3, "disagree": 0}, "on_each_pair's_order": {"agree": 3, "disagree": 0}, "mean_difference": 0.743, "mean_absolute_difference_as_percent_of_the_mean_size": 9.8, "mean_absolute_difference_in_changes_between_members_as_percent_of_their_mean_size": 4.8}, "HSE06 against r²SCAN+rVV10": {"on_each_member's_sign": {"agree": 3, "disagree": 0}, "on_each_pair's_order": {"agree": 3, "disagree": 0}, "mean_difference": 0.763, "mean_absolute_difference_as_percent_of_the_mean_size": 10.1, "mean_absolute_difference_in_changes_between_members_as_percent_of_their_mean_size": 4.8}}}, {"quantity": "the mean surface stress, in N/m", "methods_and_checks": ["Single points, in VASP unless another code is named, on r²SCAN+rVV10 structures that the learned potential PET-MAD searched, at 0 K with static nuclei. One-shot HSE06 is HSE06's energy and levels on r²SCAN+rVV10's orbitals, without self-consistency. It hasn't been checked against measurements. A search with twice the effort, from another seed, found a lower form, by over 0.02 J/m², in 0 of 40 bare films that keep their phase. The largest gain was 0.00 J/m², or 0% of their mean surface energy. The records give the forms so found, but a film with no such start may have missed as much."], "members": [{"member": "HfO2", "note": "A film that we count as having left this phase is 0.31 J/m² lower in r²SCAN+rVV10. Any faces with which it leaves its phase are passed over, so its faces needn't be those that it has at other thicknesses.", "r²SCAN+rVV10": -0.48}, {"member": "ZrO2", "note": "A film that we count as having left this phase is 0.22 J/m² lower in r²SCAN+rVV10. Any faces with which it leaves its phase are passed over, so its faces needn't be those that it has at other thicknesses.", "r²SCAN+rVV10": -0.57}, {"member": "Hf0.5Zr0.5O2", "note": "A film that we count as having left this phase is 0.26 J/m² lower in r²SCAN+rVV10. Any faces with which it leaves its phase are passed over, so its faces needn't be those that it has at other thicknesses.", "r²SCAN+rVV10": -0.52}]}]}